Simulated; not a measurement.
{"formula": "MgTi2O2(PO4)2", "space_group": "P2_1/c", "property": "point defect", "of": {"defect": "interstitial Mg"}, "method": {"name": "r²SCAN supercell at one k-point, searched from several starting structures in PBEsol, corrected for its size, and set against HSE06's band edges", "program": "VASP 6.6.1, with our DFT code for the band edges and the permittivity, and pydefect 0.10.1 for the correction", "known_error": "This sort of defect wasn't checked systematically, but donors' levels deeper than 0.1 eV were 0.4 eV from measured ones on average, and anion vacancies' 0.6 eV; formation energies were 0.5 eV off for Schottky and Frenkel pairs, nearly all in halides, and a like calculation of neutral oxygen vacancies was 0.8 eV off."}, "notes": ["Charges from +2 to 0 were calculated, in a supercell of 90 atoms whose images lie 10.4 Å apart. There, at one mean-value k-point, away from Γ, VASP relaxed six defect structures with PBEsol, and then, with r²SCAN, the best at each charge that the defect held. A relaxation stops, often at its first step in the second functional, once it is predicted to gain under 4 meV more in the first or 8 meV in the second, and that gain is counted. One that runs out of steps may have up to 50 meV left. The size correction (after Kumagai and Oba) uses a static permittivity of 8.9 to 14.2 by axis.", "Only its likeliest places were calculated, so a lower one may have been missed. Only the nearest neighbours are listed, so longer bonds may be left out. In such a compound of Ti, HSE06's gap may be too wide as well as too narrow, and the levels' depths err with it. The edges' error also passes into the formation energies of charged states, and of those with a shallow or localised carrier.", "The remaining notes are on the crystal's structure and ground state.", "In a wide-gap oxide of Ti, V, Nb, Ta, Mo or W, the gap in r²SCAN is typically 0 to 15% below the measured edge of absorption, by our tests."], "caution": "Some of these results are doubtful; see the notes after them.", "structure": {"cell": {"a": 7.36, "b": 7.404, "c": 7.323, "beta": 119.47}, "sites": [["Mg", "2a", 0, 0, 0], ["Ti", "4e", 0.2665, 0.2225, 0.793], ["P", "4e", 0.2444, 0.6216, 0.9947], ["O", "4e", 0.0593, 0.7481, 0.4134], ["O", "4e", 0.2139, 0.0034, 0.3136], ["O", "4e", 0.2313, 0.1607, 1.0015], ["O", "4e", 0.2592, 0.5083, 0.1768], ["O", "4e", 0.443, 0.7336, 0.0716]], "relaxed_in": "r²SCAN", "starting_structure": "a calculated one from the Materials Project"}, "values": {"host_band_gap_eV": 5.07, "stable_charges": [2, 1, 0], "further_charges_may_be_stable": true, "transition_levels": [{"charges": "+2/+1", "above_valence_band_eV": 3.41, "below_conduction_band_eV": 1.66}, {"charges": "+1/0", "above_valence_band_eV": null, "below_conduction_band_eV": null}], "formation_energy_with_fermi_level_at_valence_band_top_eV": {"+2": -5.9, "+1": -2.49, "0": null}, "formation_energy_with_fermi_level_in_mid_gap_eV": -0.83, "growth_for_these_energies": {"favours_the_defect": "most", "chemical_potentials_from_elements_at_0_K_eV": {"Mg": -3.1}, "in_equilibrium_with": ["elemental P", "solid TiO₂ from the Materials Project", "solid Mg₃(PO₄)₂ from the Materials Project"]}, "opposite_growth": {"chemical_potentials_from_elements_at_0_K_eV": {"Mg": -5.83}, "in_equilibrium_with": ["O₂ gas at 1000 K and 1 bar", "solid Ti₂O(PO₄)₂ (structure by analogy)"], "adds_to_formation_energy_eV": 2.73}, "unpaired_electrons": {"+2": 0, "+1": 1}, "capture_of_a_carrier": {"charge_before": 1, "captures": "hole", "zero_phonon_line_eV": 3.41, "relaxation_energy_eV": 0.64, "mean_phonon_energy_meV": 105, "huang_rhys_factor": 6.1, "classical_barrier_to_nonradiative_capture_eV": 2.98, "emission_peak_if_radiative_eV": 2.77, "emission_width_at_300_K_eV": 0.62}}, "ground_state": {"method": "r²SCAN", "program": "our DFT code", "energy_above_hull_meV_per_atom": 0, "magnetic_order": "none"}, "notes_on_the_results": {"notes": ["Aligned by the mean electrostatic potential, HSE06's valence-band top lies 0.77 eV below r²SCAN's, and its conduction-band bottom 0.62 eV above r²SCAN's, whose gap is 3.67 eV with the supercell's settings. Unless it is said below, a deep level stays put while those edges move, so its depth changes by that edge's shift.", "The level (+1/0) isn't given: a further electron may well be held like the one before it, but this method can't show how deeply. It isn't known whether the defect can turn negative.", "At a charge of +2, it has 6 O at 2.07 to 2.11 Å. At a charge of +1, with one unpaired electron and 88% of the atoms' spin on two Ti, it has 6 O at 2.06 to 2.12 Å.", "From its element at 0 K, whatever else that would form, it costs 3.10 eV less.", "At a charge of +1 the defect can capture a hole from the valence-band top, which frees 3.41 eV. The atoms then move, by 0.8 amu^½ Å in mass-weighted distance, and give 0.64 eV to phonons, so the emission peaks at 2.77 eV. Of that relaxation, 0.36 eV is the correction for the cell's size, mostly for the ions' polarisation beyond it. The motion and its forces are only those within the cell. By the forces that set off that motion, the phonons' mean energy is 105 meV, and so the Huang–Rhys factor is 6.1. That makes the band 0.61 eV wide at half its height in the cold, and 0.62 eV at 300 K. The two states' parabolas cross 3.0 eV up, which is the classical barrier to capture without light. Any error in HSE06's gap passes into these energies. Stiff modes rule the phonons' mean energy, so the Huang–Rhys factor is a lower bound. The hole is taken from its band's edge, though by this method it first traps itself in this crystal, by 0.94 eV, which would lower the zero-phonon line by as much. In our tests in GaN, this method's emission peaks were 0.15 to 0.9 eV too low.", "These further numbers aren't settled. By r²SCAN's own states, at +2, +1 and 0, (+1/0) lies 0.77 eV inside the conduction band. A carrier in a wide orbital is counted from its band edge there, and moves with it from r²SCAN to HSE06. The energy of so spread an electron depends on the cell. At its one k-point, the perfect crystal's lowest empty level lies 0.00 eV above the conduction-band bottom.", "These numbers aren't settled, and are only for information. With the Fermi level at the valence-band top, the formation energy came out at 2.36 eV or less at a charge of 0. A bound isn't a run's energy, but that of the next charge with a weakly bound carrier added.", "O₂ is taken as no richer than at 1000 K and 1 bar, and all else is at 0 K. With the Fermi level less than 2.95 eV above the valence-band top its energy is below zero, so it would form until it had pushed the Fermi level back."]}, "run_times": {"this_property": ["Our DFT code, r²SCAN single point (30 atoms, 36 k-points): 15 s on 4 vCPUs (AMD EPYC).", "Our DFT code, HSE06 single point with band energies (30 atoms, 20 k-points, bands at 3 k-points): 1.8 min on 16 vCPUs (AMD EPYC).", "Our DFT code, r²SCAN single point with band energies (30 atoms, 64 k-points, bands at 4 k-points): 7 s on 16 vCPUs (AMD EPYC).", "Our DFT code, r²SCAN DFPT Γ-point phonons, permittivity and Born charges with their ground state (30 atoms, 36 k-points, further k-points of its own for the field's response): 82 s on 16 vCPUs (AMD EPYC).", "pydefect, finite-size charge corrections, 8 runs: 2 to 3 s each on 4 vCPUs (AMD EPYC), summing to 17 s.", "Its runs, timed or not, include those on the perfect crystal, and any on an element, but not those behind its hull of competing phases."]}}